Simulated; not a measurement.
{"formula": "Hf3Ni2Rh2As4", "space_group": "Pm", "property": "relaxed structure and formation energy", "method": {"name": "r²SCAN", "program": "dft", "known_error": "On compounds other than oxides and halides in our tests, it missed measured formation enthalpies by 0.06 eV per atom and volumes by 1.6% on average. Its competing phases and elements may have used one too. Put on one zero, their energies agreed within 0.13 meV per atom in nine of ten, but about one magnetic run in fifty ended in another state."}, "notes": ["A learned potential took the relaxation's first steps, and DFT finished it. No distortion of lower symmetry was looked for, except any that an order of spins or orbitals brings, so the crystal may be unstable against one.", "The values with spin–orbit coupling rest on a further run, with no atom moved. All the others leave it out.", "The hull is built from a list of measured and predicted phases of these elements, in the same method. Most of those were relaxed by a learned potential and then loosely by DFT, which in a few left the potential's cell as it was.", "In our tests the cohesive energies of 22 transition metals missed by 0.4 eV per atom on average, and a compound carries its elements' errors in proportion.", "The states at the Fermi level are averaged over about 0.1 eV.", "A label such as Hf1 counts that element's sites, in the structure's order.", "Our list of phases has no other structure of this formula, so none was compared."], "structure": {"cell": {"a": 6.44, "b": 3.838, "c": 7.356, "beta": 90.11}, "sites": [["Hf", "1a", 0, 0, 0], ["Hf", "1a", 0.4781, 0, 0.8543], ["Hf", "1b", 0.5479, 0.5, 0.4873], ["Ni", "1a", 0.3971, 0, 0.2283], ["Ni", "1b", 0.656, 0.5, 0.1156], ["Rh", "1a", 0.8557, 0, 0.6134], ["Rh", "1b", 0.1896, 0.5, 0.7457], ["As", "1a", 0.2387, 0, 0.5255], ["As", "1a", 0.7683, 0, 0.2893], ["As", "1b", 0.2756, 0.5, 0.0853], ["As", "1b", 0.7807, 0.5, 0.8099]], "relaxed_in": "r²SCAN", "before_relaxation": {"source": "a calculated one from the Open Quantum Materials Database", "space_group": "Pm", "cell": {"a": 6.459, "b": 3.857, "c": 7.419, "beta": 90.16}, "sites": [["Hf", "1a", 0, 0, 0], ["Hf", "1a", 0.4789, 0, 0.8579], ["Hf", "1b", 0.5508, 0.5, 0.4902], ["Ni", "1a", 0.3993, 0, 0.2318], ["Ni", "1b", 0.6584, 0.5, 0.1181], ["Rh", "1a", 0.8596, 0, 0.6148], ["Rh", "1b", 0.1901, 0.5, 0.7479], ["As", "1a", 0.2412, 0, 0.5287], ["As", "1a", 0.7727, 0, 0.2927], ["As", "1b", 0.2742, 0.5, 0.0885], ["As", "1b", 0.7805, 0.5, 0.8111]]}}, "values": {"formation_energy_eV_per_atom": -0.839, "energy_above_hull_meV_per_atom": 54, "cohesive_energy_eV_per_atom": 5.45, "band_gap_eV": 0.0, "states_at_fermi_level_per_eV_per_atom": 0.55, "unenhanced_sommerfeld_coefficient_mJ_per_K2_per_mol_of_atoms": 1.3, "density_g_per_cm3": 10.58, "volume_Å3_per_atom": 16.53, "magnetic_order": "none", "formation_energy_with_spin_orbit_eV_per_atom": -0.838, "band_gap_with_spin_orbit_eV": 0.0, "states_at_fermi_level_with_spin_orbit_per_eV_per_atom": 0.56, "dimensions_of_bonding": 3, "is_polar": true, "nearest_neighbours_Å": {"Ni–As": 2.32, "Rh–As": 2.45, "Hf–As": 2.6}, "neighbours": {"Hf1": "5 As (1 at 2.60, 2 at 2.69 and 2 at 2.76 Å), 3 Rh (2 at 2.95 and 1 at 2.99 Å), 3 Ni (2 at 3.05 and 1 at 3.06 Å) and 2 Hf at 3.26 and 3.53 Å", "Hf2": "5 As (2 at 2.76, 1 at 2.87 and 2 at 2.88 Å), 3 Rh (2 at 2.79 and 1 at 3.01 Å), 3 Ni (1 at 2.80 and 2 at 2.95 Å) and 4 Hf (1 at 3.26, 2 at 3.34 and 1 at 3.53 Å) [1 more As at 3.70 Å]", "Hf3": "5 As (2 at 2.78 and 3 at 2.80 Å), 3 Ni (1 at 2.82 and 2 at 2.87 Å), 3 Rh (2 at 2.91 and 1 at 2.99 Å) and 2 Hf at 3.34 Å [1 more As at 3.44 Å]", "Ni1": "4 As (2 at 2.32, 1 at 2.41 and 1 at 2.43 Å), 2 Ni at 2.67 Å and 4 Hf (1 at 2.80, 2 at 2.87 and 1 at 3.06 Å) [NiAs₄ tetrahedron, angles 104 to 114°]", "Ni2": "4 As (1 at 2.39, 2 at 2.42 and 1 at 2.46 Å), 2 Ni at 2.67 Å and 5 Hf (1 at 2.82, 2 at 2.95 and 2 at 3.05 Å) [NiAs₄ tetrahedron, angles 105 to 113°]", "Rh1": "4 As (3 at 2.45 and 1 at 2.55 Å), 4 Hf (2 at 2.91, 1 at 2.99 and 1 at 3.01 Å) and 2 Rh at 3.04 Å", "Rh2": "4 As (2 at 2.53, 1 at 2.56 and 1 at 2.68 Å), 5 Hf (2 at 2.79, 2 at 2.95 and 1 at 2.99 Å) and 2 Rh at 3.04 Å", "As1": "1 Ni at 2.41 Å, 3 Rh (2 at 2.53 and 1 at 2.55 Å) and 3 Hf (2 at 2.78 and 1 at 2.87 Å)", "As2": "3 Ni (2 at 2.42 and 1 at 2.43 Å), 1 Rh at 2.45 Å and 3 Hf (1 at 2.60 and 2 at 2.80 Å)", "As3": "3 Ni (2 at 2.32 and 1 at 2.46 Å), 1 Rh at 2.56 Å and 4 Hf (2 at 2.69 and 2 at 2.88 Å)", "As4": "1 Ni at 2.39 Å, 3 Rh (2 at 2.45 and 1 at 2.68 Å) and 5 Hf (4 at 2.76 and 1 at 2.80 Å)"}, "lowest_mixture_of_other_formulas": [{"formula": "HfRhAs", "space_group": "F-43m", "share_of_atoms": 0.487, "formation_energy_eV_per_atom": -1.073, "structure_is_from": "Alexandria"}, {"formula": "Hf2Ni3As3", "space_group": "Pnma", "share_of_atoms": 0.364, "formation_energy_eV_per_atom": -0.76, "structure_is_from": "the Materials Project"}, {"formula": "Hf3Ni7As4", "space_group": "C2/m", "share_of_atoms": 0.091, "formation_energy_eV_per_atom": -0.669, "structure_is_by_analogy": true}, {"formula": "RhAs2", "space_group": "P2_1/c", "share_of_atoms": 0.058, "formation_energy_eV_per_atom": -0.568, "structure_is_from": "the Materials Project"}], "energy_above_that_mixture_meV_per_atom": 54}, "notes_on_the_results": {"notes": ["Through its 5 As, Hf1 shares edges with 4 Hf, 3 Ni and 3 Rh, and corners with 8 Hf (Hf–As–Hf 130 to 142°), 5 Ni and 3 Rh. Through its 5 As, Hf2 shares edges with 6 Hf, 3 Ni and 3 Rh, and corners with 4 Hf (Hf–As–Hf 130 to 142°), 3 Ni and 5 Rh. Through its 5 As, Hf3 shares edges with 4 Hf, 3 Ni and 3 Rh, and corners with 4 Hf (Hf–As–Hf 134 to 136°), 3 Ni and 5 Rh. Through its 4 As, Ni1 shares edges with 4 Hf and 2 Ni, and corners with 6 Hf, 2 Ni (Ni–As–Ni 111°) and 6 Rh. Through its 4 As, Ni2 shares edges with 5 Hf and 2 Ni, and corners with 5 Hf, 2 Ni (Ni–As–Ni 105°) and 6 Rh. Through its 4 As, Rh1 shares edges with 4 Hf and 2 Rh, and corners with 8 Hf, 6 Ni and 2 Rh (Rh–As–Rh 103°). Through its 4 As, Rh2 shares edges with 5 Hf and 2 Rh, and corners with 5 Hf, 6 Ni and 2 Rh (Rh–As–Rh 99°).", "The formation energy is relative to hcp Hf, ferromagnetic fcc Ni, fcc Rh and black As (not its usual form).", "No lower state came from starting with parallel or opposed spins."]}, "run_times": {"relaxation_and_ground_state": ["The learned potential PET-OMat, first guess at the structure, which DFT may not use (11 atoms): 9 s on 4 vCPUs (AMD EPYC).", "r²SCAN single point, 4 runs (11 atoms): from 29 s (192 k-points, light settings) to 37 s (48 k-points, spin-polarised) on 4 vCPUs (AMD EPYC), summing to 2.1 min.", "r²SCAN single point, 9 runs: from 15 s (11 atoms, 192 k-points, spin-polarised, light settings) to 62 s (22 atoms, 90 k-points, spin-polarised, light settings) on 16 vCPUs (AMD EPYC), summing to 5.3 min.", "r²SCAN relaxation (11 atoms, 210 k-points, 7 steps): 40 s on 16 vCPUs (AMD EPYC).", "r²SCAN single point with band energies (11 atoms, 240 k-points, bands at 334 k-points): 39 s on 16 vCPUs (AMD EPYC).", "r²SCAN single point with density of states (11 atoms, 96 k-points, 768-point k-mesh for the density of states): 25 s on 16 vCPUs (AMD EPYC).", "r²SCAN+SOC single point with density of states (11 atoms, 96 k-points, 768-point k-mesh for the density of states): 2.0 min on 16 vCPUs (AMD EPYC).", "Together these used 2.6 vCPU-hours."]}}